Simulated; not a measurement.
{"formula": "Ca2Pd3AuSi4", "space_group": "P-4m2", "property": "plasma frequency and Fermi velocity", "method": {"name": "r²SCAN", "program": "The DFT code and BoltzTraP2 26.3.1", "known_error": "In our tests on 28 metals, its plasma frequencies missed the measured ones by 13% in the median and were mostly too high, most of all in the magnets Fe and FeSn, at 1.7 and 2.6 times the measured."}, "notes": ["BoltzTraP2 interpolated the bands from 288 irreducible k-points. The sums over the Fermi surface are at 300 K, without spin–orbit coupling. The plasma frequency is Drude's, unscreened. All electrons are taken to have one mean free path λ, which isn't calculated. Correlations that make electrons heavier are left out."], "values": {"plasma_frequency_eV": 4.86, "rms_fermi_velocity_1e5_m_per_s": 5.98, "resistivity_times_mean_free_path_1e-16_ohm_m2": 13.3, "lowest_plasma_frequency_eV": 4.74, "highest_plasma_frequency_eV": 4.91, "resistivity_times_mean_free_path_along_best_axis_1e-16_ohm_m2": 12.6, "resistivity_times_mean_free_path_along_worst_axis_1e-16_ohm_m2": 15.0}, "structure": {"cell": {"a": 4.238, "c": 9.869}, "sites": [["Ca", "2g", 0, 0.5, 0.2484], ["Pd", "1a", 0, 0, 0], ["Pd", "1b", 0.5, 0.5, 0], ["Pd", "1c", 0.5, 0.5, 0.5], ["Au", "1d", 0, 0, 0.5], ["Si", "2g", 0, 0.5, 0.6349], ["Si", "2g", 0, 0.5, 0.8745]], "relaxed_in": "r²SCAN", "starting_structure": "a calculated one, made by putting other elements into a structure from the Materials Project or the Crystallography Open Database and relaxing it with the learned potential PET-OMat"}, "ground_state": {"method": "r²SCAN", "program": "dft", "energy_above_hull_meV_per_atom": 1, "magnetic_order": "none"}, "notes_on_the_results": {"notes": ["The plasma frequency is 4.91 eV in the ab plane and 4.74 along c, with a root mean square of 4.86. On their own k-mesh, these sums have 0.45 states per eV and atom at the Fermi level.", "The resistivity times λ is 12.6 × 10⁻¹⁶ Ω m² in the ab plane and 15.0 along c, with a harmonic mean of 13.3."]}, "run_times": {"this_property": ["r²SCAN single point with band energies (10 atoms, 256 k-points, bands at 50 k-points): 25 s on 4 vCPUs (AMD EPYC).", "r²SCAN single point with band energies, 4 runs (10 atoms, 256 k-points): from 13 s to 20 s (both of those: bands at 320 k-points) on 16 vCPUs (AMD EPYC), summing to 63 s.", "BoltzTraP2, band interpolation and Boltzmann transport, 3 runs (10 atoms, 7 bands): from 7 s (50 irreducible k-points) to 10 s (288 irreducible k-points) on 4 vCPUs (AMD EPYC), summing to 24 s.", "Together these used 20 vCPU-minutes."]}}